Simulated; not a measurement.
{"property": "binding energies and charge levels of a defect pair", "host": "silicon", "formula": "Si", "space_group": "Fd-3m", "defect": "an interstitial C next to an interstitial H", "symbol": "C_i–H_i", "method": "The defects' values and the gaps are calculated by DFT, and not measured. The main ones are the hybrid HSE06's, with r²SCAN's beside them where those were obtained. The program is the DFT code, a plane-wave PAW code, at 420 eV, with one mean-value k-point in each supercell. In every functional the cell is held at r²SCAN's lattice, and the host's sites and the distances between them are r²SCAN's. At each charge r²SCAN relaxed many starts in the small cell (sites, bonds made or broken, spins and random moves), and the best of those in the main cell. HSE06 then relaxed the best few at the charges that might be stable, with further starts where a carrier might settle on one atom. In the main cell the lowest states' energies add r²SCAN's change from that k-point to a 2×2×2 mesh. Charged cells have Kumagai and Oba's correction (Phys. Rev. B 89, 195205), by our own code, with the static permittivity. Band edges are the perfect crystal's in the same functional, a hybrid's from a coarse mesh plus r²SCAN's change to a fine one, and they aren't shifted to the measured gap. As a check of the size, r²SCAN's lowest structures were relaxed again in the large cell. There is no spin–orbit coupling, dispersion term or vibrational energy. Each run's spin is collinear and fixed. Open shells with no net spin were tried only on dangling bonds in a covalent crystal, or where some moments had turned over by themselves. Holes on separate anions were mostly tried only with parallel spins, so their net spin is undecided.", "known_error": "Against 60 measured levels of pairs, most of them in Si and none a deep one in an oxide, this method's HSE06 missed by 0.09 eV on average and by at most 0.42, so close levels or spins may be in the wrong order, and 14 of the 60 came out metastable or at or beyond a band's edge. Against 18 measured binding energies HSE06 missed by 0.21 eV on average and by at most 0.74, nearly always binding too strongly. Other functionals' values weren't checked against measurements. Levels in wide-gap oxides and nitrides are probably less sure, since they move with the share of exact exchange. The large cell moved about 95% of r²SCAN's levels and bindings by 0.09 eV or less, though it tends to move a layered host's further. Searching 61 defects again, with three times the random moves, found a lower state in HSE06 for 5 of them, by 0.2 to 0.5 eV, and at 7 of 183 stable charges.", "definitions": "The two parts are nearest neighbours of their kinds of site, and an interstitial lies beside its partner or on an atom beside it. A binding energy is the separate parts' energy less the pair's, so it's positive where they attract. At a fixed charge the parts share it in the cheapest way that their counted states allow, which may leave a hole (h⁺) or an electron (e⁻) to the crystal. At a given Fermi level each has its own stable charge, and electrons come and go at that level. A neutral defect is the lowest of its neutral state and its charged ones with their carriers given to the crystal, at the band's edge or self-trapped. Each charge has the lowest sites, shape and spin that were found for it, so a level may join states on unlike sites. Levels are thermodynamic. Stable charges, structures and unlabelled values are HSE06's. A level at or just beyond an edge is of a localised state, and may lie inside the real gap, above all where HSE06's is too narrow. Another functional's values are for the same charges, from its own valence band, and may lie outside its own gap. They're left out where no such state was obtained in it, or its lowest isn't counted. A state isn't counted if a carrier has over 30% of its weight spread on the far half of the atoms, so shallow, hydrogen-like levels are missing, and such a donor or acceptor shows as charged across the gap. Nor is one in which the host breaks down at an extreme charge, by joining its anions with more holes than the parts bring or by further atoms leaving their sites, though most that have a milder charge's shape do count, as do most pairs with v_O at +2. Such states weren't searched in full. A state's energy is its cell's less the perfect cell's, with its electrons exchanged at the valence band's top and no reservoir for its atoms. Its nearest atoms are in Å from its middle. An atom's moment is the spin in its share of the cell, which can be a neighbour's dangling bond's. A small v is a vacancy.", "notes_with_values_in_HSE06_unless_they_name_another_method": [], "band_gap_eV": {"HSE06": 1.14, "r2SCAN": 0.77}, "binding_energies": {"at_fixed_charge": [{"reaction": "C_i(0) + H_i(+1) → C_i–H_i(+1)", "binding_eV": {"HSE06": 2.4, "r2SCAN": 2.24, "r2SCAN_in_the_large_cell": 2.23}}, {"reaction": "C_i(0) + H_i(0) → C_i–H_i(0)", "binding_eV": {"HSE06": 2.76, "r2SCAN": 2.55, "r2SCAN_in_the_large_cell": 2.51}}, {"reaction": "C_i(0) + H_i(-1) → C_i–H_i(-1)", "binding_eV": {"HSE06": 2.35, "r2SCAN": 2.23, "r2SCAN_in_the_large_cell": 2.21}}], "by_fermi_level_in_HSE06": [{"fermi_level": "the valence band's top", "reaction": "C_i(+1) + H_i(+1) + e⁻ → C_i–H_i(+1)", "binding_eV": {"HSE06": 2.07}}, {"fermi_level": "mid-gap", "reaction": "C_i(0) + H_i(+1) → C_i–H_i(+1)", "binding_eV": {"HSE06": 2.4}}, {"fermi_level": "the conduction band's bottom", "reaction": "C_i(-1) + H_i(-1) → C_i–H_i(-1) + e⁻", "binding_eV": {"HSE06": 2.22}}], "between_neutral_defects_in_HSE06": {"binding_eV": {"HSE06": 2.76}, "with_their_carriers_in_the_crystal": []}}, "stable_charges_in_HSE06": [1, 0, -1], "charge_transition_levels": [{"transition": "(+1/0)", "above_valence_band_eV": {"HSE06": 0.58, "r2SCAN": 0.32, "r2SCAN_in_the_large_cell": 0.32}, "below_conduction_band_in_HSE06_eV": 0.56}, {"transition": "(0/-1)", "above_valence_band_eV": {"HSE06": 1.06, "r2SCAN": 0.81, "r2SCAN_in_the_large_cell": 0.83}, "below_conduction_band_in_HSE06_eV": 0.09}], "parts_alone": {"C_i": {"stable_charges_in_HSE06": [1, 0, -1], "charge_transition_levels": [{"transition": "(+1/0)", "above_valence_band_eV": {"HSE06": 0.33, "r2SCAN": 0.13, "r2SCAN_in_the_large_cell": 0.12}, "below_conduction_band_in_HSE06_eV": 0.82}, {"transition": "(0/-1)", "above_valence_band_eV": {"HSE06": 1.01, "r2SCAN": 0.7, "r2SCAN_in_the_large_cell": 0.69}, "below_conduction_band_in_HSE06_eV": 0.13}]}, "H_i": {"stable_charges_in_HSE06": [1, -1], "charge_transition_levels": [{"transition": "(+1/-1)", "above_valence_band_eV": {"HSE06": 0.8, "r2SCAN": 0.56, "r2SCAN_in_the_large_cell": 0.56}, "below_conduction_band_in_HSE06_eV": 0.35}], "levels_of_metastable_charges_between": [{"transition": "(+1/0)", "above_valence_band_eV": {"HSE06": 0.95, "r2SCAN": 0.62, "r2SCAN_in_the_large_cell": 0.59}, "below_conduction_band_in_HSE06_eV": 0.2}, {"transition": "(0/-1)", "above_valence_band_eV": {"HSE06": 0.64, "r2SCAN": 0.5, "r2SCAN_in_the_large_cell": 0.52}, "below_conduction_band_in_HSE06_eV": 0.5}]}}, "states": [{"method": "HSE06, with r²SCAN's change to the finer mesh in its energy", "charge": 1, "stable_for_fermi_levels_eV": [0.0, 0.58], "net_spin_μB": 0, "structure": "One C lies between the sites, with 1 H at 1.10 Å and 3 Si at 1.80 to 1.92 Å. One H lies between the sites, with 1 C at 1.10 Å and 6 Si at 2.31 to 2.68 Å. Those two atoms are 1.10 Å apart.", "energy_eV": {"HSE06": -264.581}, "of_which_Kumagai_Oba_correction_eV": 0.131, "nearest_atoms": ["C -0.39 -0.39 0.03", "H 0.39 0.39 -0.03", "Si -0.61 -0.61 1.80", "Si 0.62 -1.92 -0.53", "Si -1.92 0.62 -0.53", "Si 2.07 2.07 1.09", "Si 2.15 -0.64 -1.76", "Si -0.64 2.15 -1.76", "Si 0.86 0.86 2.75", "Si 3.43 0.70 -0.28", "Si 0.70 3.43 -0.28", "Si 0.74 0.74 -3.06"]}, {"method": "HSE06, with r²SCAN's change to the finer mesh in its energy", "charge": 0, "stable_for_fermi_levels_eV": [0.58, 1.06], "net_spin_μB": 1, "structure": "One C lies between the sites, with 1 H at 1.10 Å and 3 Si at 1.84 to 1.91 Å. One H lies between the sites, with 1 C at 1.10 Å and 6 Si at 2.33 to 2.70 Å. Those two atoms are 1.10 Å apart. Of the host's other atoms, these have drawn apart: Si–Si from 2.36 to 3.16 Å. Its largest moments, in μB, are 0.44 on Si.", "energy_eV": {"HSE06": -263.997}, "of_which_Kumagai_Oba_correction_eV": 0, "nearest_atoms": ["C -0.39 -0.39 0.03", "H 0.39 0.39 -0.03", "Si -0.86 -0.34 1.80", "Si 0.62 -1.89 -0.51", "Si -1.89 0.63 -0.57", "Si 2.07 2.08 1.09", "Si 2.15 -0.64 -1.77", "Si -0.62 2.17 -1.78", "Si 0.85 0.87 2.73", "Si 3.43 0.71 -0.29", "Si 0.71 3.44 -0.29", "Si 0.76 0.75 -3.08"], "next_state_found": {"method": "HSE06", "higher_by_eV": {"HSE06": 0.57}, "net_spin_μB": 1, "structure": "One C lies 0.97 Å from a 4-fold site of Si, with 3 Si at 1.80 to 1.85 Å. One H lies between the sites, with 1 Si at 1.51 Å. Those two atoms are 2.69 Å apart. Of the host's other atoms, these have drawn apart: Si–Si from 2.36 to 3.08 Å. Its largest moments, in μB, are 0.58 on C."}}, {"method": "HSE06, with r²SCAN's change to the finer mesh in its energy", "charge": -1, "stable_for_fermi_levels_eV": [1.06, 1.14], "net_spin_μB": 0, "structure": "One C lies between the sites, with 1 H at 1.10 Å and 3 Si at 1.88 to 1.89 Å. One H lies between the sites, with 1 C at 1.10 Å and 6 Si at 2.33 to 2.72 Å. Those two atoms are 1.10 Å apart. Of the host's other atoms, these have drawn apart: Si–Si from 2.36 to 3.30 Å.", "energy_eV": {"HSE06": -262.939}, "of_which_Kumagai_Oba_correction_eV": 0.066, "nearest_atoms": ["C -0.03 -0.39 -0.39", "H 0.03 0.39 0.39", "Si 0.48 -1.88 0.63", "Si -1.78 -0.16 -1.04", "Si 0.70 0.59 -1.84", "Si -1.09 2.03 2.10", "Si 1.77 -0.67 2.17", "Si 1.85 2.15 -0.57", "Si -2.69 0.79 0.86", "Si 0.32 3.39 0.75", "Si 0.31 0.68 3.46", "Si 3.11 0.72 0.81"], "next_state_found": {"method": "HSE06, with r²SCAN's change to the finer mesh in its energy", "higher_by_eV": {"HSE06": 0.3}, "net_spin_μB": 0, "structure": "One H lies between the sites, with 1 Si at 1.52 Å. One C lies between the sites, with 3 Si at 1.77 to 1.80 Å. Those two atoms are 2.69 Å apart."}}], "search": {"charges_tried": [-3, -2, -1, 0, 1, 2, 3], "r2SCAN_relaxations_in_the_small_cell": 484, "r2SCAN_relaxations_in_the_main_cell": 33, "HSE06_relaxations": 9}, "host_crystal": {"lattice": "relaxed in r²SCAN", "primitive_cell_Å": ["0.0000 2.7221 -2.7221", "-2.7221 -2.7221 0.0000", "0.0000 2.7221 2.7221"], "atoms_Å": ["Si -2.0415 0.6805 -2.0416", "Si -0.6805 2.0416 2.0416"], "static_permittivity_in_r2SCAN_xx_yy_zz": [11.7, 11.7, 11.7], "supercells": {"small": {"atoms": 64, "nearest_image_Å": 10.9}, "main": {"atoms": 216, "nearest_image_Å": 16.3, "matrix": [[-3, -6, -3], [-3, 0, 3], [-3, 0, -3]], "k_point": [0.23, -0.23, -0.25]}, "large": {"atoms": 512, "nearest_image_Å": 21.8}}}, "run_times": ["search of many r²SCAN relaxations, four at a time, in the small cell, 12 runs (65 to 66 atoms): 618 to 1,458 s each on 16 vCPUs (AMD EPYC).", "r²SCAN relaxation, in the main cell, 34 runs: 70 to 368 s each on 8 vCPUs (AMD EPYC).", "HSE06 band edges, in the primitive cell (2 atoms): 7 s on 32 vCPUs (AMD EPYC).", "r²SCAN band edges, in the primitive cell, 2 runs (2 atoms): 6 to 14 s each on 32 vCPUs (AMD EPYC).", "HSE06 relaxation, in the main cell, 10 runs: 7 to 20 s each on one H100.", "r²SCAN single point, in the main cell on 2×2×2 k-points, 14 runs: 87 to 298 s each on 16 vCPUs (AMD EPYC).", "r²SCAN single point, in the main cell, 5 runs: 58 to 157 s each on 8 vCPUs (AMD EPYC).", "r²SCAN relaxation, in the large cell: 113 s on 32 vCPUs (AMD EPYC).", "r²SCAN relaxation, in the large cell, 3 runs: 9 to 19 s each on one H100."]}